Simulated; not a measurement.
{"formula": "V4W4Mo3", "space_group": "I4/mmm", "property": "relaxed structure and formation energy", "method": {"name": "r²SCAN", "program": "dft", "known_error": "On alloys and other crystals with few anions or none in our tests, it missed measured formation enthalpies by 0.05 eV per atom and volumes by 1.5% on average. Its competing phases and elements may have used any of our builds. Put on one zero, their energies agreed within 0.13 meV per atom in nine of ten, but about one magnetic run in fifty ended in another state."}, "notes": ["A learned potential took the relaxation's first steps, and DFT finished it. No distortion of lower symmetry was looked for, except any that an order of spins or orbitals brings, so the crystal may be unstable against one.", "The values with spin–orbit coupling rest on a further run, with no atom moved. All the others leave it out.", "The hull is built from a list of measured and predicted phases of these elements, in the same method. Most of those were relaxed by a learned potential and then loosely by DFT, which in a few left the potential's cell as it was.", "In our tests the cohesive energies of 22 transition metals missed by 0.4 eV per atom on average, and a compound carries its elements' errors in proportion.", "The states at the Fermi level are averaged over about 0.1 eV.", "A label such as V1 counts that element's sites, in the structure's order.", "The formation energy is relative to bcc V, bcc W and bcc Mo."], "structure": {"cell": {"a": 3.097, "c": 33.974}, "sites": [["V", "4e", 0, 0, 0.092], ["V", "4e", 0, 0, 0.2717], ["W", "4e", 0, 0, 0.1834], ["W", "4e", 0, 0, 0.4531], ["Mo", "2a", 0, 0, 0], ["Mo", "4e", 0, 0, 0.3632]], "relaxed_in": "r²SCAN", "before_relaxation": {"source": "a calculated one from the Alexandria database", "space_group": "I4/mmm", "cell": {"a": 3.114, "c": 34.156}, "sites": [["V", "4e", 0, 0, 0.092], ["V", "4e", 0, 0, 0.2716], ["W", "4e", 0, 0, 0.1834], ["W", "4e", 0, 0, 0.453], ["Mo", "2a", 0, 0, 0], ["Mo", "4e", 0, 0, 0.3632]]}}, "values": {"formation_energy_eV_per_atom": -0.092, "energy_above_hull_meV_per_atom": 23, "cohesive_energy_eV_per_atom": 6.22, "band_gap_eV": 0.0, "states_at_fermi_level_per_eV_per_atom": 0.54, "unenhanced_sommerfeld_coefficient_mJ_per_K2_per_mol_of_atoms": 1.27, "density_g_per_cm3": 12.51, "volume_Å3_per_atom": 14.81, "magnetic_order": "none", "formation_energy_with_spin_orbit_eV_per_atom": -0.085, "band_gap_with_spin_orbit_eV": 0.0, "states_at_fermi_level_with_spin_orbit_per_eV_per_atom": 0.55, "dimensions_of_bonding": 3, "is_polar": false, "nearest_neighbours_Å": {"V–V": 2.64, "V–Mo": 2.67, "V–W": 2.67, "W–Mo": 2.7}, "neighbours": {"V1": "5 Mo (4 at 2.67 and 1 at 3.13 Å), 5 W (4 at 2.67 and 1 at 3.10 Å) and 4 V at 3.10 Å", "V2": "8 V (4 at 2.64 and 4 at 3.10 Å), 5 W (4 at 2.67 and 1 at 3.00 Å) and 1 Mo at 3.11 Å", "W1": "6 V (4 at 2.67, 1 at 3.00 and 1 at 3.10 Å), 4 Mo at 2.70 Å and 4 W at 3.10 Å", "W2": "4 V at 2.67 Å, 5 Mo (4 at 2.71 and 1 at 3.06 Å) and 5 W (4 at 3.10 and 1 at 3.18 Å)", "Mo1": "8 W at 2.71 Å, 4 Mo at 3.10 Å and 2 V at 3.13 Å", "Mo2": "5 V (4 at 2.67 and 1 at 3.11 Å), 5 W (4 at 2.70 and 1 at 3.06 Å) and 4 Mo at 3.10 Å"}, "lowest_mixture_of_other_formulas": [{"formula": "VW2", "space_group": "I4/mmm", "share_of_atoms": 0.545, "formation_energy_eV_per_atom": -0.096, "structure_is_from": "OQMD"}, {"formula": "V2Mo3", "space_group": "R-3m", "share_of_atoms": 0.455, "formation_energy_eV_per_atom": -0.137, "structure_is_from": "Alexandria"}], "energy_above_that_mixture_meV_per_atom": 23}, "notes_on_the_results": {"notes": ["Another structure of this formula, one from Alexandria in space group C2/m, lies 11 meV per atom below the crystal. That structure has a formation energy of −0.103 eV per atom and 14.8 Å³ per atom, and is listed with 11 atoms in its primitive cell. On its own mesh of k-points, that structure's gap is zero in r²SCAN.", "No lower state came from starting with parallel or opposed spins."]}, "run_times": {"relaxation_and_ground_state": ["The learned potential PET-OMat, first guess at the structure, which DFT may not use (11 atoms): 10 s on 4 vCPUs (Intel Xeon).", "r²SCAN single point, 8 runs (11 atoms): from 17 s (256 k-points, light settings) to 67 s (256 k-points, spin-polarised, light settings) on 4 vCPUs (Intel Xeon), summing to 4.3 min.", "r²SCAN single point, 3 runs (22 atoms, spin-polarised, light settings): from 19 s to 22 s (both of those: 128 k-points) on 16 vCPUs, summing to 61 s.", "r²SCAN relaxation (11 atoms, 288 k-points, 5 steps): 19 s on 16 vCPUs (Intel Xeon).", "r²SCAN single point with band energies (11 atoms, 324 k-points, bands at 151 k-points): 8 s on 16 vCPUs (AMD EPYC).", "r²SCAN single point with density of states (11 atoms, 121 k-points, 968-point k-mesh for the density of states): 48 s on 4 vCPUs (Intel Xeon).", "r²SCAN+SOC single point with density of states (11 atoms, 121 k-points, 968-point k-mesh for the density of states): 22 s on 16 vCPUs (Intel Xeon).", "Together these used 51 vCPU-minutes."]}}